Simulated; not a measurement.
{"formula": "YRh4O8", "space_group": "R-3m", "property": "magnetic ground state among collinear orders", "method": {"name": "r²SCAN", "program": "dft", "known_error": "On oxides and halides that come out as metals without a U in our tests, it told rightly whether a magnet has a net moment or is an antiferromagnet in 25 of 44, and gave moments to 32 of 38 that have no magnetic order. Its competing phases and elements may have used any of our builds. Put on one zero, their energies agreed within 0.13 meV per atom in nine of ten, but about one magnetic run in fifty ended in another state."}, "notes": ["The moments are spins alone, and a site's is that within a sphere whose radius is about 0.4 of its atom's shortest bond.", "A label such as Rh1 counts that element's sites, in the structure's order.", "Without a U, r²SCAN can turn an insulating oxide or halide with moments into a metal.", "r²SCAN can give a metal moments that are too large, or that the real one lacks, and can choose the wrong order."], "caution": "Some of these results are doubtful; see the notes after them.", "structure": {"cell": {"a": 6.14, "c": 15.187}, "sites": [["Y", "3a", 0, 0, 0], ["Rh", "3b", 0, 0, 0.5], ["Rh", "9d", 0.5, 0, 0.5], ["O", "6c", 0, 0, 0.2264], ["O", "18h", 0.1656, 0.8344, 0.0984]], "relaxed_in": "r²SCAN", "starting_structure": "a calculated one from the Alexandria database"}, "values": {"magnetic_order": "ferromagnetic", "kind_of_order_is_decided_in_this_method": false, "net_moment_μB_per_formula_unit": 1.0, "magnetisation_T": 0.071, "site_moments_μB": {"Rh1": 0.06, "Rh2": 0.15, "O1": 0.15}, "spin_polarisation_at_fermi_level_percent": -72, "whole_band_gap_of_the_insulating_spin_eV": 1.72, "list_of_orders": [{"order": "parallel spins", "energy_meV_per_magnetic_atom": 0}, {"order": "no moments", "energy_meV_per_magnetic_atom": 22}]}, "ground_state": {"method": "r²SCAN", "program": "dft", "energy_above_hull_meV_per_atom": 100}, "notes_on_the_results": {"notes": ["By their coarse meshes of k-points, the list's energies can be several meV off.", "The polarisation is averaged over about 0.1 eV, and is negative since it favours the minority spin.", "The magnetic order is undecided, since a rougher run with opposed spins, which are slight within the atomic spheres, ended near or below parallel spins and wasn't followed up. The values are for the lowest of the other states.", "No state is clearly lower than this one, of those found from seven collinear starts. The list's distances and energies, per magnetic atom, are from rougher runs with fewer k-points, on the structure relaxed from parallel spins. With the two compared states relaxed and with the full k-points, the best other state lies 21 meV per magnetic atom higher. One rougher run, whose opposed spins are slight within the atomic spheres, ended 0.2 meV per magnetic atom below parallel spins, and isn't counted among the other states. So parallel spins may lead by less or not at all. The atoms that count as magnetic here are 3/4 of the Rh.", "It is a half-metal, with its gap in the majority spin. The polarisation's average reaches an edge of that gap, so the polarisation isn't a half-metal's 100% in the other spin, and the crystal may only be near one."]}}